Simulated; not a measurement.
{"formula": "PtCu2Au5", "space_group": "Pbam", "property": "optical response and colour of a metal", "method": {"name": "r²SCAN", "program": "dft", "known_error": "In our tests on 21 metals, its reflectance near 633 nm missed the measured one by 4 percentage points in the median, but by 19 to 28 in copper, TiN and AuAl₂, and in an earlier test by 38 in VN."}, "notes": ["The spectrum is that of independent particles, without local fields or spin–orbit coupling. The free electrons' damping isn't calculated, but taken as 0.1 eV. The transitions between bands are smeared by 0.1 eV, and their lifetimes, which would smooth peaks and dips, are left out.", "A reflectance is a flat surface's at normal incidence, and the colour is that of its mirror reflection in daylight. They and ε are means over polarisations. The film is free-standing and has that mean ε, and the sunlight is AM1.5G. The sphere is far smaller than the wavelength, and a value for a range is a mean over photon energy.", "r²SCAN puts the filled d bands of Cu and Au too high, so any transitions from them begin too low, in a true metal by some tenths of an eV.", "The lowest plasmon is taken as the first energy at which ε₁ rises through zero with an ε₂ under 2, or under 5 if that zero is sharp."], "values": {"unscreened_plasma_energy_of_free_electrons_eV": 6.29, "least_unscreened_plasma_energy_over_polarisations_eV": 6.14, "polarisation_of_plasmon_and_onset": "none, as they are those of the mean ε", "lowest_plasmon_eV": null, "interband_onset_eV": null, "reflectance_percent": {"450 nm": 53, "550 nm": 60, "633 nm": 66, "650 nm": 67}, "permittivity_at_633_nm": {"ε1": -10, "ε2": 14}, "interband_ε2": {"0.5 eV": 79, "0.75 eV": 44, "1 eV": 37, "1.25 eV": 20, "1.5 eV": 17, "2 eV": 13, "3 eV": 9.4, "5 eV": 5.0}, "plasmonic_quality_−ε1/ε2_at_633_nm": 0.72, "colour_CIELAB": {"L*": 82, "a*": 2, "b*": 7, "C*": 7}, "sunlight_absorbed_by_an_opaque_piece_percent": 30, "daylight_through_a_10_nm_film_percent": 31, "width_of_hyperbolic_range_eV": 0.0, "absorption_of_a_small_sphere_in_water_um2_per_um3": {"400 to 700 nm": 22, "700 to 1350 nm": 4.0}, "mean_interband_ε2_from_800_to_2500_nm": 36}, "structure": {"cell": {"a": 5.648, "b": 11.279, "c": 3.973}, "sites": [["Pt", "2a", 0, 0, 0], ["Cu", "4h", 0.2445, 0.1211, 0.5], ["Au", "2c", 0, 0.5, 0], ["Au", "4g", 0.0042, 0.2487, 0], ["Au", "4h", 0.2464, 0.8759, 0.5]], "relaxed_in": "r²SCAN", "starting_structure": "a calculated one from the Alexandria database"}, "ground_state": {"method": "r²SCAN", "program": "dft", "energy_above_hull_meV_per_atom": 26, "magnetic_order": "none"}, "notes_on_the_results": {"notes": ["The free electrons' plasma energy is 6.29 eV (6.1 along a, 6.2 along b and 6.5 along c). The mean ε₁ first rises through zero at 5.51 eV, but with an ε₂ of 4.6 that is too damped to count as a plasmon. With such a loss a zero counts only if its width is under a fifth of its energy, and this one's width is more than that energy. The mean ε has no plasmon up to 24 eV.", "The mean ε₂ of the transitions between bands is already over 1 at 0.3 eV, the lowest energy that is looked at, so no onset is given.", "The absorption of a small sphere of it in water has no strong, clear peak between 0.5 and 5 eV, but rises to 82 μm² per μm³ by 5 eV. The sphere's plasmon needs ε₁ near −3.5 and a small ε₂.", "From 5.40 eV to 5.62 eV, ε₁ is negative for one polarisation and positive for another. But to count as hyperbolic it has to be larger in size than ε₂ in both, and no such range is 0.05 eV wide. Within that stretch it comes nearest at 5.48 eV, where ε is −0.18 + 4.5i along a, −0.15 + 4.7i along b and 0.19 + 4.6i along c."]}, "run_times": {"this_property": ["r²SCAN single point with independent-particle optics (16 atoms, 240 k-points, 120-point k-mesh for the optics, 241 bands, k·p interpolation between the k-points): 4.7 min on 4 vCPUs (Intel Xeon)."]}}